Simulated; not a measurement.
{"formula": "PtCuAuIn", "space_group": "I-4m2", "property": "relaxed structure and formation energy", "method": {"name": "r²SCAN", "program": "dft", "known_error": "On alloys and other crystals with few anions or none in our tests, it missed measured formation enthalpies by 0.05 eV per atom and volumes by 1.5% on average. Its competing phases and elements may have used any of our builds. Put on one zero, their energies agreed within 0.13 meV per atom in nine of ten, but about one magnetic run in fifty ended in another state."}, "notes": ["A learned potential took the relaxation's first steps, and DFT finished it. No distortion of lower symmetry was looked for, except any that an order of spins or orbitals brings, so the crystal may be unstable against one.", "The values with spin–orbit coupling rest on a further run, with no atom moved. All the others leave it out.", "The hull is built from a list of measured and predicted phases of these elements, in the same method. Most of those were relaxed by a learned potential and then loosely by DFT, which in a few left the potential's cell as it was.", "In our tests the cohesive energies of 22 transition metals missed by 0.4 eV per atom on average, and a compound carries its elements' errors in proportion.", "The states at the Fermi level are averaged over about 0.1 eV.", "The formation energy is relative to fcc Pt, fcc Cu, fcc Au and tetragonal In.", "Our list of phases has no other structure of this formula, so none was compared."], "values": {"formation_energy_eV_per_atom": -0.256, "energy_above_hull_meV_per_atom": 84, "cohesive_energy_eV_per_atom": 4.11, "band_gap_eV": 0.0, "states_at_fermi_level_per_eV_per_atom": 0.28, "unenhanced_sommerfeld_coefficient_mJ_per_K2_per_mol_of_atoms": 0.66, "density_g_per_cm3": 14.75, "volume_Å3_per_atom": 16.05, "magnetic_order": "none", "formation_energy_with_spin_orbit_eV_per_atom": -0.247, "band_gap_with_spin_orbit_eV": 0.0, "states_at_fermi_level_with_spin_orbit_per_eV_per_atom": 0.28, "dimensions_of_bonding": 3, "is_polar": false, "nearest_neighbours_Å": {"Cu–Au": 2.83, "Pt–Cu": 2.83, "Pt–In": 2.83}, "neighbours": {"Pt": "4 Cu at 2.83 Å, 4 In at 2.83 Å and 4 Au at 2.84 Å [cuboctahedron]", "Cu": "4 Pt at 2.83 Å, 4 Au at 2.83 Å and 4 In at 2.84 Å [cuboctahedron]", "Au": "4 Cu at 2.83 Å, 4 In at 2.83 Å and 4 Pt at 2.84 Å [cuboctahedron]", "In": "4 Pt at 2.83 Å, 4 Au at 2.83 Å and 4 Cu at 2.84 Å [cuboctahedron]"}, "lowest_mixture_of_other_formulas": [{"formula": "CuAu", "space_group": "P4/mmm", "share_of_atoms": 0.5, "formation_energy_eV_per_atom": -0.055, "structure_is_from": "the Materials Project"}, {"formula": "PtIn", "space_group": "P6_3/mmc", "share_of_atoms": 0.5, "formation_energy_eV_per_atom": -0.626, "structure_is_from": "OQMD"}], "energy_above_that_mixture_meV_per_atom": 84}, "structure": {"cell": {"a": 4.015, "c": 7.965}, "sites": [["Pt", "2a", 0, 0, 0], ["Cu", "2c", 0, 0.5, 0.25], ["Au", "2b", 0, 0, 0.5], ["In", "2d", 0, 0.5, 0.75]], "relaxed_in": "r²SCAN", "before_relaxation": {"source": "a calculated one from the Alexandria database", "space_group": "I-4m2", "cell": {"a": 4.043, "c": 8.137}, "sites": [["Pt", "2a", 0, 0, 0], ["Cu", "2c", 0, 0.5, 0.25], ["Au", "2b", 0, 0, 0.5], ["In", "2d", 0, 0.5, 0.75]]}}, "notes_on_the_results": {"notes": ["No lower state came from starting with parallel spins."]}, "run_times": {"relaxation_and_ground_state": ["The learned potential PET-MAD, first guess at the structure, which DFT may not use (4 atoms): 16 s on 4 vCPUs (AMD EPYC).", "r²SCAN single point, 4 runs (4 atoms): from 8 s (576 k-points, light settings) to 20 s (576 k-points, spin-polarised, light settings) on 4 vCPUs (Intel Xeon), summing to 47 s.", "r²SCAN relaxation (4 atoms, 600 k-points, 8 steps): 25 s on 4 vCPUs (Intel Xeon).", "r²SCAN relaxation (4 atoms, 3,456 k-points, 5 steps): 20 s on 16 vCPUs (Intel Xeon).", "r²SCAN single point with band energies (4 atoms, 800 k-points, bands at 301 k-points): 20 s on 4 vCPUs (Intel Xeon).", "r²SCAN single point with density of states (4 atoms, 2,000 k-points): 40 s on 4 vCPUs (Intel Xeon).", "r²SCAN+SOC single point with density of states (4 atoms, 2,000 k-points): 28 s on 16 vCPUs (Intel Xeon).", "Together these used 23 vCPU-minutes."]}}